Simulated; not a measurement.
{"formula": "AgTa2O6", "space_group": "C2/m", "property": "relaxed structure and formation energy", "method": {"name": "r²SCAN", "program": "dft", "known_error": "On oxides and halides in our tests, it missed measured formation enthalpies by 0.07 eV per atom and volumes by 1% on average. Its competing phases and elements may have used any of our builds. Put on one zero, their energies agreed within 0.13 meV per atom in nine of ten, but about one magnetic run in fifty ended in another state."}, "notes": ["A learned potential took the relaxation's first steps, and DFT finished it. No distortion of lower symmetry was looked for, except any that an order of spins or orbitals brings, so the crystal may be unstable against one.", "The values with spin–orbit coupling rest on a further run, with no atom moved and the spins started along c. All the others leave it out.", "The hull is built from a list of measured and predicted phases of these elements, in the same method. Most of those were relaxed by a learned potential and then loosely by DFT, which in a few left the potential's cell as it was.", "In our tests the cohesive energies of 22 transition metals missed by 0.4 eV per atom on average, and a compound carries its elements' errors in proportion.", "A label such as O1 counts that element's sites, in the structure's order.", "The formation energy is relative to fcc Ag, bcc Ta and O₂ molecules.", "Our list of phases has no other structure of this formula, so none was compared.", "Its gap is called direct or indirect in the zone of the magnetic cell, which is twice as large as the crystal's primitive cell and folds its bands.", "r²SCAN can choose the wrong magnetic order, or give one to a crystal that really has none."], "caution": "Some of these results are doubtful; see the notes after them.", "structure": {"cell": {"a": 9.96, "b": 3.825, "c": 6.726, "beta": 114.22}, "sites": [["Ag", "2a", 0, 0, 0], ["Ta", "4i", 0.1821, 0, 0.638], ["O", "4i", 0.0122, 0, 0.695], ["O", "4i", 0.3013, 0, 0.4319], ["O", "4i", 0.3347, 0, 0.9009]], "relaxed_in": "r²SCAN", "before_relaxation": {"source": "a calculated one from the Open Quantum Materials Database", "space_group": "C2/m", "cell": {"a": 9.959, "b": 3.824, "c": 6.799, "beta": 114.89}, "sites": [["Ag", "2a", 0, 0, 0], ["Ta", "4i", 0.182, 0, 0.6373], ["O", "4i", 0.0111, 0, 0.693], ["O", "4i", 0.3023, 0, 0.4337], ["O", "4i", 0.3355, 0, 0.9052]]}}, "values": {"formation_energy_eV_per_atom": -2.378, "energy_above_hull_meV_per_atom": 77, "cohesive_energy_eV_per_atom": 6.36, "band_gap_eV": 0.49, "gap_is_direct": false, "least_direct_gap_eV": 0.73, "density_g_per_cm3": 8.04, "volume_Å3_per_atom": 12.98, "magnetic_order": "antiferromagnetic", "kind_of_order_is_decided_in_this_method": true, "net_moment_μB_per_formula_unit": 0.0, "formation_energy_with_spin_orbit_eV_per_atom": -2.376, "band_gap_with_spin_orbit_eV": 0.48, "dimensions_of_bonding": 3, "is_polar": false, "nearest_neighbours_Å": {"Ta–O": 1.8, "Ag–O": 2.1}, "neighbours": {"Ag": "6 O (2 at 2.10 and 4 at 2.43 Å, the nearest two 180° apart) [AgO₆ octahedron, uneven bonds, angles 76 to 104°]", "Ta": "6 O at 1.80 to 2.28 Å [TaO₆ octahedron, uneven bonds, angles 74 to 106°]", "O1": "2 Ta at 1.88 and 2.28 Å and 1 Ag at 2.10 Å", "O2": "3 Ta (2 at 1.99 and 1 at 2.16 Å)", "O3": "1 Ta at 1.80 Å and 2 Ag at 2.43 Å"}, "shortest_distances_of_other_pairs_Å": {"Ta–Ta": 3.32, "Ag–Ta": 3.58, "Ag–Ag": 3.83}, "lowest_mixture_of_other_formulas": [{"formula": "Ag2Ta4O11", "space_group": "R-3c", "share_of_atoms": 0.944, "formation_energy_eV_per_atom": -2.598, "structure_is_from": "the Materials Project"}, {"formula": "O2", "space_group": "C2/m", "share_of_atoms": 0.056, "formation_energy_eV_per_atom": -0.028, "structure_is_from": "the Materials Project"}], "energy_above_that_mixture_meV_per_atom": 77}, "notes_on_the_results": {"notes": ["Through its 6 O, Ag shares edges with 2 Ag, and corners with 8 Ta. Through its 6 O, Ta shares edges with 3 Ta, and corners with 4 Ag and 2 Ta (Ta–O–Ta 147°).", "Without a U, the gap in r²SCAN of a compound with moments on an open d shell can be several times too narrow."]}, "run_times": {"relaxation_and_ground_state": ["The learned potential PET-MAD, first guess at the structure, which DFT may not use (9 atoms): 14 s on 4 vCPUs (AMD EPYC).", "r²SCAN single point, 8 runs (9 atoms): from 8 s (200 k-points, light settings) to 19 s (200 k-points, spin-polarised, light settings) on 4 vCPUs, summing to 98 s.", "r²SCAN single point, 9 runs (spin-polarised): from 4 s (18 atoms, 96 k-points, light settings) to 39 s (18 atoms, 480 k-points) on 16 vCPUs, summing to 2.0 min.", "r²SCAN relaxation, 2 runs (spin-polarised, 6 steps): 13 s (18 atoms, 96 k-points) and 18 s (9 atoms, 384 k-points) on 16 vCPUs (AMD EPYC).", "r²SCAN single point with band energies, 4 runs (18 atoms, spin-polarised): from 10 s (60 k-points, bands at 14 k-points) to 64 s (480 k-points, bands at 179 k-points) on 16 vCPUs, summing to 2.2 min.", "r²SCAN+SOC single point with band energies (18 atoms, 60 k-points, bands at 14 k-points): 24 s on 16 vCPUs (AMD EPYC).", "Together these used 89 vCPU-minutes."]}}